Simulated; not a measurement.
{"formula": "NaAlF4", "space_group": "P2_1/c", "property": "band gap", "method": {"name": "HSE06, without phonons or spin–orbit coupling, but for the values that name the coupling", "program": "dft"}, "caution": "The crystal's structure or ground state is in some doubt; see the notes after the results.", "structure": {"cell": {"a": 5.724, "b": 4.741, "c": 5.266, "beta": 106.78}, "sites": [["Na", "2a", 0, 0, 0], ["Al", "2d", 0.5, 0, 0.5], ["F", "4e", 0.2034, 0.1339, 0.4117], ["F", "4e", 0.4043, 0.725, 0.6996]], "relaxed_in": "r²SCAN", "starting_structure": "a calculated one from the Alexandria database"}, "values": {"band_gap_eV": 9.4, "gap_type": "direct", "valence_top_at": "Γ", "conduction_bottom_at": "Γ", "least_direct_gap_eV": 9.4, "band_gap_with_spin_orbit_eV": 9.4}, "ground_state": {"method": "r²SCAN", "program": "dft", "energy_above_hull_meV_per_atom": 11, "band_gap_eV": 7.99, "magnetic_order": "none"}, "notes_on_the_results": {"notes": ["Spin–orbit coupling doesn't change the gap in r²SCAN on this structure, and so is taken not to change HSE06's.", "The remaining notes are on the crystal's structure and ground state.", "Another structure of this formula, a measured one (COD 1507767) in space group Cmcm, lies 9 meV per atom below the crystal."], "on_the_method": {"known_error": "In our tests on 19 halides to which it gave over 6 eV, HSE06 was 2 eV narrower than the measured gap on average."}}, "run_times": {"this_property": ["HSE06 single point with band energies (12 atoms, 36 k-points, bands at 6 k-points): 9 s on 16 vCPUs (Intel Xeon).", "r²SCAN+SOC single point with band energies (12 atoms, 72 k-points, with a search for the band edges over many further k-points): 6 s on 16 vCPUs (Intel Xeon).", "Together these used 4.0 vCPU-minutes.", "Of these, the runs added for a study of the band edges with spin–orbit coupling (methods run: r²SCAN+SOC) used 96 vCPU-seconds.", "A calculation may also rest on runs that weren't added for it."]}}